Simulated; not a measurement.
{"formula": "GaGeAt", "space_group": "Cmcm", "property": "refractive index and optical absorption", "method": {"name": "r²SCAN with spin–orbit coupling, by independent particles, without excitons, local fields or phonons", "program": "dft"}, "notes": ["Optical spectrum by independent particles, in the DFT code with r²SCAN and spin–orbit coupling, on the structure that r²SCAN+rVV10 relaxed, without excitons, local fields or phonons. Each transition is smeared by 0.1 eV, which limits how well an onset is placed.", "The remaining notes are on the crystal's structure and ground state.", "Nearly all the compounds of At from which the hull is built are copies of like elements' compounds, so a missing competing phase is likelier than usual.", "Spin–orbit coupling, left out unless a result names it, is strong in At. In our r²SCAN tests it raised four astatides' formation energies by 0.2 eV per At atom, lowered KAtF₄'s by as much, and narrowed the astatides' gaps by up to 0.9 eV.", "The ground state's two gaps alone don't show whether spin–orbit coupling has inverted the bands."], "caution": "Some of these results are doubtful; see the notes after them.", "structure": {"cell": {"a": 4.273, "b": 21.434, "c": 4.077}, "sites": [["Ga", "4c", 0, 0.0885, 0.25], ["Ge", "4c", 0, 0.5333, 0.25], ["At", "4c", 0, 0.8215, 0.25]], "relaxed_in": "r²SCAN+rVV10", "starting_structure": "a guess, made by putting other elements into another crystal's structure, with its cell estimated from like compounds, by learned potentials and a fit to DFT's volumes"}, "values": {"refractive_index_at_589_nm": null, "onset_of_direct_absorption_at_1_per_μm_eV": null}, "ground_state": {"method": "r²SCAN+rVV10", "program": "dft", "energy_above_hull_meV_per_atom": 0, "magnetic_order": "none"}, "notes_on_the_results": {"notes": ["Since the spectrum couldn't be moved to HSE06's gap, none of the figures in these notes is given as a value.", "The coupling has inverted r²SCAN's bands, as their symmetry shows, so the gap has closed and opened again. A shift would move such a gap the wrong way. So the spectrum isn't moved to HSE06's gap. r²SCAN's least direct gap is 0.06 eV with the coupling and 0.08 without, and its band gap 0.06 and 0.08.", "Averaged over polarisations, absorption reaches 1 per μm (10⁴ cm⁻¹) at 0.10 eV, which is 0.04 eV above the band gap of 0.06 eV, and 10 per μm at 1.42 eV. At 589 nm (2.10 eV) it is 21 per μm.", "Some polarisation reaches 1 per μm at 0.07 eV, and at 0.59 eV all of them do, a spread of 0.52 eV. By axis, it is first reached at 0.07 eV along a, 0.58 eV along b and 0.59 eV along c.", "Up to 7 eV, the mean ε₂, smoothed by 0.1 eV, has a peak of 14 at 3.7 eV.", "With the ions held, the mean permittivity is 24.90 in the static limit, for a long-wave index of 4.99 and a birefringence of 3.070. At 589 nm the mean refractive index is 3.52 (2.86 along a, 3.75 along b and 3.95 along c), with a birefringence of 1.094. That photon's energy lies above the direct gap, so the index there is the real part of a complex one, and can change fast with the wavelength. The mean index doesn't rise from 656 nm to 486, where it is 3.61 and 3.55, so it has no Abbe number.", "Sunlight (AM1.5G) offers 69.0 mA/cm² above the band gap of 0.06 eV, of which a film 500 nm thick on a mirror, with no reflection at its front, absorbs 64.5. With only the radiative loss of a perfect absorber with that gap, the film's efficiency would be 0.1%.", "Without the coupling, by the same functional and shift, absorption would reach 1 per μm at 0.10 eV, which is 0.02 eV above its band gap of 0.08 eV; the spread between polarisations would be 1.64 eV; at 589 nm the absorption would be 13 per μm and the index 3.51; the film's efficiency would be 0.1%.", "Local fields would lower the index and the absorption most for light polarised perpendicular to its layers. With the coupling the unshifted direct gap is under 0.15 eV. In this sum one k-point at so narrow a gap stands for its whole cell of the mesh, or is missed, so the absorption near the edge and the permittivity can be out several times over.", "The remaining notes are on the crystal's structure and ground state.", "In r²SCAN+rVV10, a gap as narrow as this crystal's is often half the real one, or less."], "on_the_method": {"known_error": "Our tests don't cover a spectrum that fails its checks."}}, "run_times": {"this_property": ["r²SCAN single point, 2 runs (6 atoms): 11 s (60 k-points) and 48 s (480 k-points) on 4 vCPUs (Intel Xeon).", "r²SCAN single point with band energies (6 atoms, 270 k-points, bands at 220 k-points): 14 s on 16 vCPUs (Intel Xeon).", "r²SCAN single point with band energies (6 atoms, 270 k-points, bands at 23 k-points): 29 s on 4 vCPUs (Intel Xeon).", "HSE06 single point with band energies, 2 runs (6 atoms, 100 k-points): 34 s (bands at 3 k-points) and 46 s (bands at 4 k-points) on 16 vCPUs (Intel Xeon).", "r²SCAN+SOC single point with band energies (6 atoms, 144 k-points, with a search for the band edges over many further k-points): 2.6 min on 16 vCPUs (Intel Xeon).", "r²SCAN+SOC ground state and band symmetries (6 atoms, 6×6×6 k-mesh): 60 s on 16 vCPUs (Intel Xeon).", "r²SCAN+SOC single point with independent-particle optics (6 atoms, 243 k-points, 6,561-point k-mesh for the optics, 68 empty bands): 35 min on 32 vCPUs (Intel Xeon).", "r²SCAN single point with independent-particle optics (6 atoms, 243 k-points, 6,561-point k-mesh for the optics, 34 empty bands): 4.9 min on 16 vCPUs (Intel Xeon).", "r²SCAN single point with independent-particle optics (6 atoms, 360 k-points, 34 empty bands, k·p interpolation between the k-points): 21 min on 4 vCPUs (Intel Xeon).", "Together these used 23 vCPU-hours."]}}